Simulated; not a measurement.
{"material": "LaRu₂ on 3C-SiC(110)", "family": "contacts to silicon carbide", "design": {"semiconductor": "3C-SiC", "face": "(110)", "contact": "LaRu2"}, "name": "LaRu₂ on 3C-SiC(110)", "semiconductor": "3C-SiC", "semiconductor_face": "(110)", "contact": "LaRu2", "contact_structure": "relaxed from COD 1523459", "contact_space_group": "Fd-3m", "spin": "none, so any magnetic order is left out", "terminating_element": null, "segregated_element": null, "method": "Periodic cells of alternating semiconductor and contact, each with two interfaces and its own orientation of the contact, which takes the strain. The learned potential PET-MAD chose each cell's endings and arrangement. Our DFT code then relaxed all but the semiconductor's middle in r²SCAN (PAW, 480 eV). A barrier joins r²SCAN's Fermi level to the bulk's HSE06 band edges through the electrostatic potential in that middle, with spin–orbit coupling in the valence edge. It and the interface energy are means of the cell's two interfaces. The interface energy is against the bulk semiconductor and the strained contact, whose strain energy is the learned potential's, at the chemical potentials given, which are in the middle of any range that is left free, and against the pure element for any added atoms. That with no reservoir has each cell at the potentials that favour it least, of those that the two crystals allow. A relaxation has settled once its forces are under 0.12 eV/Å and the next step promises under 0.03 eV, or once they are under 0.35 eV/Å and two steps have gained under 0.03 eV.", "check_against_measurements": {"summary": "This method failed its comparison with measurements on such contacts. Against 8 published barriers of cleanly laid or reacted contacts on bare 6H-SiC, it was 0.39 eV off (root mean square), and 0.18 eV too high on average. Seven more, on oxygen-covered 3C-SiC, were 0.71 eV too low. Over all 15, the difference between two contacts was 0.51 eV off, which is worse than the 0.41 eV of predicting none, and had the right sign in only 12 of 23 pairs that differ by 0.2 eV or more. Most compounds, and interface energies, are unchecked. The calculated gaps are 0.11 to 0.14 eV under the measured ones in Hara's thesis (Kyoto University). So these values are this method's, and aren't known to be a real contact's.", "properties": {}}, "notes": ["with one cell, the barrier is that of the arrangement found, and another search could give a different one", "every interface is clean and at 0 K; the search lets the outer 3 to 4 Å of each crystal mix, which for a reactive metal can take up most or all of the contact, as that may be only 11 Å thick", "the search is short and can miss the lowest arrangement, and the barriers have no image lowering or band bending", "the k-mesh is shifted to leave out the zone's centre, so states at a band's very edge aren't sampled; a negative barrier means that the Fermi level lies in the band, and its size is rough", "VASP supplied the band edges' small steps from the k-mesh to the true extrema, and the spin–orbit shift"], "caution": "Some of these results are doubtful; see the notes after them.", "electron_barrier_eV": 0.19, "hole_barrier_eV": 2.04, "hse06_band_gap_eV": 2.22, "interface_energy_J_per_m2": 0.85, "interface_energy_with_no_reservoir_J_per_m2": 1.16, "values_are": "means over the cells", "cells_without_a_result": 0, "barrier_standard_error_eV": 0.27, "barrier_standard_error_is": "from the 0.27 eV by which such a contact's cells usually scatter", "chemical_potentials_against_the_elements_eV": {"Si": -0.36, "C": -0.36, "La": -0.15, "Ru": -0.08}, "cells": [{"contact_face": "(110)", "contact_strains_percent": [-1.8, -1.8], "area_angstrom2": 40.2, "formula": "C36La10Ru18Si40", "electron_barrier_eV": 0.19, "hole_barrier_eV": 2.04, "interface_energy_J_per_m2": 0.85, "k_mesh": [6, 4, 1], "largest_force_eV_per_angstrom": 0.059, "relaxation_settled": true, "thickest_mixed_layer_angstrom": 0.0, "contact_atoms": 28, "contact_atoms_over_3.6_angstrom_from_the_semiconductors": 16, "structure_from_the_learned_potential": {"lattice_angstrom": [[3.079, 4.354, 0.0], [-6.157, 4.354, 0.0], [1.509, -2.168, 33.258]], "species": ["Ru", "La", "Ru", "La", "Ru", "Ru", "Ru", "La", "La", "Ru", "Si", "Si", "C", "C", "Si", "Si", "C", "Si", "C", "Si", "C", "Si", "C", "Si", "Si", "C", "Si", "C", "Si", "C", "Si", "C", "Si", "C", "Si", "C", "Si", "C", "Si", "C", "Si", "C", "Si", "C", "Si", "C", "Si", "C", "Si", "C", "Si", "C", "Si", "C", "Si", "C", "Si", "C", "Si", "C", "Si", "C", "Si", "C", "Si", "C", "Si", "C", "Si", "C", "Si", "C", "Si", "C", "Si", "C", "Si", "C", "Si", "C", "Si", "Si", "C", "C", "Si", "Si", "Ru", "La", "La", "Ru", "Ru", "Ru", "Ru", "La", "La", "Ru", "Ru", "Ru", "Ru", "La", "La", "Ru", "Ru", "Ru"], "cartesian_positions_angstrom": [[2.902, 4.292, -13.999], [-1.808, 5.809, -13.846], [1.234, 2.059, -13.816], [-1.859, 2.527, -13.755], [-4.098, 4.278, -12.381], [0.687, 4.155, -12.387], [-1.699, 4.473, -11.374], [-3.034, 7.106, -11.128], [-0.155, 1.536, -11.02], [-3.104, 2.198, -10.354], [0.201, 4.321, -10.01], [-3.593, 4.528, -9.944], [0.034, 3.179, -8.505], [-3.074, 7.633, -8.494], [-1.629, 2.256, -8.429], [-1.543, 6.578, -8.424], [-3.139, 3.367, -8.429], [-4.522, 6.502, -8.396], [1.523, 5.44, -6.962], [-0.002, -0.007, -6.975], [-1.525, 5.423, -6.946], [0.006, 4.328, -6.944], [-4.619, 5.429, -6.889], [-3.078, 4.376, -6.891], [-1.537, 6.534, -5.387], [-3.071, 3.26, -5.389], [-4.616, 6.536, -5.37], [-3.081, 7.627, -5.403], [-1.54, 2.169, -5.388], [-0.001, 3.261, -5.401], [-3.079, 4.354, -3.848], [-1.539, 5.442, -3.848], [-6.157, 4.354, -3.848], [-4.618, 5.442, -3.848], [0.0, 4.354, -3.848], [-1.539, 1.088, -3.848], [-1.539, 6.531, -2.309], [-3.079, 3.265, -2.309], [-4.618, 6.531, -2.309], [-3.079, 7.619, -2.309], [-1.539, 2.177, -2.309], [0.0, 3.265, -2.309], [-3.079, 4.354, -0.77], [-1.539, 5.442, -0.77], [-6.157, 4.354, -0.77], [-4.618, 5.442, -0.77], [0.0, 4.354, -0.77], [-1.539, 1.088, -0.77], [-1.539, 6.531, 0.77], [-3.079, 3.265, 0.77], [-4.618, 6.531, 0.77], [-3.079, 7.619, 0.77], [-1.539, 2.177, 0.77], [0.0, 3.265, 0.77], [-3.079, 4.354, 2.309], [-1.539, 5.442, 2.309], [-6.157, 4.354, 2.309], [-4.618, 5.442, 2.309], [0.0, 4.354, 2.309], [-1.539, 1.088, 2.309], [-1.539, 6.531, 3.848], [-3.079, 3.265, 3.848], [-4.618, 6.531, 3.848], [-3.079, 7.619, 3.848], [-1.539, 2.177, 3.848], [0.0, 3.265, 3.848], [-3.076, 4.358, 5.371], [-1.541, 5.448, 5.402], [-6.158, 4.345, 5.39], [-4.619, 5.436, 5.399], [0.003, 4.356, 5.388], [-1.532, 1.082, 5.388], [-1.54, 2.198, 6.89], [-3.081, 3.25, 6.887], [-4.612, 6.502, 6.943], [0.016, 3.243, 6.944], [-1.543, 6.522, 6.975], [-3.097, 7.616, 6.963], [-2.984, 4.319, 8.397], [-1.602, 1.187, 8.426], [-0.004, 4.396, 8.424], [-0.089, 0.078, 8.431], [-1.534, 5.449, 8.491], [-4.584, 5.352, 8.507], [-2.065, 2.357, 9.94], [-4.409, 6.501, 10.01], [1.516, 4.381, 10.356], [-4.773, 3.722, 11.023], [-1.494, 4.94, 11.124], [-0.164, 2.312, 11.362], [-2.566, 2.112, 12.387], [-3.936, 6.351, 12.394], [-3.385, 4.253, 13.801], [-0.326, 0.367, 13.739], [-0.276, 3.639, 13.838], [-1.725, 6.476, 13.999], [-4.099, 6.369, 15.209], [-2.555, 1.928, 15.23], [1.25, 4.22, 16.621], [-4.942, 3.672, 16.617], [-1.86, 4.633, 16.623], [-0.185, 2.028, 16.635], [-2.572, 1.932, 18.036], [-4.101, 6.356, 18.055]]}, "structure_relaxed_in_r2scan": {"lattice_angstrom": [[3.079, 4.354, 0.0], [-6.157, 4.354, 0.0], [1.545, -2.154, 33.34]], "species": ["Ru", "La", "Ru", "La", "Ru", "Ru", "Ru", "La", "La", "Ru", "Si", "Si", "C", "C", "Si", "Si", "C", "Si", "C", "Si", "C", "Si", "C", "Si", "Si", "C", "Si", "C", "Si", "C", "Si", "C", "Si", "C", "Si", "C", "Si", "C", "Si", "C", "Si", "C", "Si", "C", "Si", "C", "Si", "C", "Si", "C", "Si", "C", "Si", "C", "Si", "C", "Si", "C", "Si", "C", "Si", "C", "Si", "C", "Si", "C", "Si", "C", "Si", "C", "Si", "C", "Si", "C", "Si", "C", "Si", "C", "Si", "C", "Si", "Si", "C", "C", "Si", "Si", "Ru", "La", "La", "Ru", "Ru", "Ru", "Ru", "La", "La", "Ru", "Ru", "Ru", "Ru", "La", "La", "Ru", "Ru", "Ru"], "cartesian_positions_angstrom": [[2.888, 4.25, -13.991], [-1.857, 5.783, -13.903], [1.189, 2.104, -13.922], [-1.871, 2.5, -13.751], [-4.138, 4.284, -12.354], [0.718, 4.196, -12.298], [-1.732, 4.492, -11.362], [-3.087, 7.12, -11.182], [-0.12, 1.556, -11.088], [-3.114, 2.197, -10.306], [0.172, 4.326, -9.991], [-3.617, 4.527, -9.934], [0.023, 3.176, -8.5], [-3.082, 7.625, -8.491], [-1.636, 2.261, -8.435], [-1.546, 6.584, -8.425], [-3.153, 3.384, -8.421], [-4.534, 6.498, -8.417], [1.515, 5.445, -6.956], [-0.005, -0.005, -6.98], [-1.529, 5.425, -6.937], [-0.001, 4.328, -6.943], [-4.624, 5.435, -6.885], [-3.087, 4.386, -6.885], [-1.54, 6.538, -5.391], [-3.074, 3.264, -5.383], [-4.619, 6.537, -5.376], [-3.083, 7.628, -5.4], [-1.542, 2.172, -5.39], [-0.003, 3.262, -5.394], [-3.079, 4.354, -3.848], [-1.539, 5.442, -3.848], [-6.157, 4.354, -3.848], [-4.618, 5.442, -3.848], [0.0, 4.354, -3.848], [-1.539, 1.088, -3.848], [-1.539, 6.531, -2.309], [-3.079, 3.265, -2.309], [-4.618, 6.531, -2.309], [-3.079, 7.619, -2.309], [-1.539, 2.177, -2.309], [0.0, 3.265, -2.309], [-3.079, 4.354, -0.77], [-1.539, 5.442, -0.77], [-6.157, 4.354, -0.77], [-4.618, 5.442, -0.77], [0.0, 4.354, -0.77], [-1.539, 1.088, -0.77], [-1.539, 6.531, 0.77], [-3.079, 3.265, 0.77], [-4.618, 6.531, 0.77], [-3.079, 7.619, 0.77], [-1.539, 2.177, 0.77], [0.0, 3.265, 0.77], [-3.079, 4.354, 2.309], [-1.539, 5.442, 2.309], [-6.157, 4.354, 2.309], [-4.618, 5.442, 2.309], [0.0, 4.354, 2.309], [-1.539, 1.088, 2.309], [-1.539, 6.531, 3.848], [-3.079, 3.265, 3.848], [-4.618, 6.531, 3.848], [-3.079, 7.619, 3.848], [-1.539, 2.177, 3.848], [0.0, 3.265, 3.848], [-3.079, 4.36, 5.377], [-1.544, 5.451, 5.4], [-6.16, 4.348, 5.391], [-4.621, 5.438, 5.393], [0.001, 4.361, 5.391], [-1.534, 1.087, 5.384], [-1.546, 2.209, 6.887], [-3.083, 3.258, 6.886], [-4.617, 6.504, 6.944], [0.012, 3.248, 6.938], [-1.542, 6.524, 6.981], [-3.101, 7.62, 6.958], [-2.992, 4.32, 8.419], [-1.611, 1.206, 8.423], [-0.004, 4.406, 8.427], [-0.094, 0.083, 8.437], [-1.54, 5.447, 8.493], [-4.592, 5.352, 8.501], [-2.075, 2.35, 9.935], [-4.443, 6.504, 9.992], [1.506, 4.374, 10.308], [-4.734, 3.735, 11.093], [-1.546, 4.945, 11.183], [-0.19, 2.316, 11.363], [-2.598, 2.11, 12.354], [-3.897, 6.379, 12.299], [-3.425, 4.287, 13.921], [-0.33, 0.332, 13.751], [-0.316, 3.614, 13.903], [-1.731, 6.433, 13.992], [-4.176, 6.312, 15.225], [-2.586, 1.949, 15.205], [1.254, 4.308, 16.67], [-5.015, 3.588, 16.669], [-1.827, 4.611, 16.669], [-0.145, 1.966, 16.67], [-2.584, 1.958, 18.134], [-4.173, 6.319, 18.113]]}}], "notes_on_the_results": {"notes": ["the search could add or remove atoms at the chemical potentials given, as if from a reservoir, and the interface energy includes what that gained; had the two crystals been their only source, with pure elements left over, the same cells would give 1.16 J/m², or less if those elements reacted in turn", "the learned potential has this contact's own cell up to 5% from r²SCAN's, so its choice of cells, and the strain energy that the interface energy rests on, are less sure"]}, "run_times": ["structure search with the learned potential PET-MAD (104 atoms): 559 s on 16 vCPUs (AMD EPYC).", "r²SCAN relaxation in our DFT code (104 atoms): 132 s on 16 vCPUs (Intel Xeon).", "r²SCAN single point in our DFT code (104 atoms): 321 s on 16 vCPUs (Intel Xeon)."]}